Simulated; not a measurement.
{"formula": "La2IrCl", "space_group": "R-3m", "property": "relaxed structure and formation energy", "method": {"name": "r²SCAN+rVV10", "program": "our DFT code"}, "notes": ["A learned potential took the relaxation's first steps, and DFT finished it. No distortion of lower symmetry was looked for, except any that an order of spins or orbitals brings, so the crystal may be unstable against one.", "The values with spin–orbit coupling rest on a further run, with no atom moved. All the others leave it out. In our tests on six compounds, our DFT code and VASP differed by 0.01 eV per atom on average in the coupling's effect on the formation energy.", "The hull is built from a list of measured and predicted phases of these elements, in the same method. Most of those were relaxed by a learned potential and then loosely by DFT, which in a few left the potential's cell as it was.", "In our tests the cohesive energies of 22 transition metals missed by 0.4 eV per atom on average, and a compound carries its elements' errors in proportion.", "The states at the Fermi level are averaged over about 0.1 eV.", "The formation energy is relative to double hcp La, fcc Ir and Cl₂ molecules.", "Our list of phases has no other structure of this formula, so none was compared."], "values": {"formation_energy_eV_per_atom": -1.517, "energy_above_hull_meV_per_atom": 0, "cohesive_energy_eV_per_atom": 5.86, "band_gap_eV": 0.0, "states_at_fermi_level_per_eV_per_atom": 0.33, "unenhanced_sommerfeld_coefficient_mJ_per_K2_per_mol_of_atoms": 0.77, "density_g_per_cm3": 7.51, "volume_Å3_per_atom": 27.92, "magnetic_order": "none", "formation_energy_with_spin_orbit_eV_per_atom": -1.498, "band_gap_with_spin_orbit_eV": 0.0, "states_at_fermi_level_with_spin_orbit_per_eV_per_atom": 0.32, "dimensions_of_bonding": 3, "is_polar": false, "nearest_neighbours_Å": {"La–Ir": 2.85, "La–Cl": 3.25}, "neighbours": {"La": "3 Ir at 2.85 Å and 3 Cl at 3.25 Å", "Ir": "6 La at 2.85 Å [octahedron, angles 87 to 93°]", "Cl": "6 La at 3.25 Å [ClLa₆ octahedron, angles 79 to 101°]"}, "shortest_distances_of_other_pairs_Å": {"La–La": 3.92}, "lowest_mixture_of_other_formulas": [{"formula": "La6Ir3Cl2", "space_group": "C2/m", "share_of_atoms": 0.611, "formation_energy_eV_per_atom": -1.25, "structure_is_from": "Alexandria"}, {"formula": "La6Ir3Cl5", "space_group": "C2/m", "share_of_atoms": 0.389, "formation_energy_eV_per_atom": -1.775, "structure_is_by_analogy": true}], "energy_above_that_mixture_meV_per_atom": -63}, "structure": {"cell": {"a": 4.145, "c": 22.517}, "sites": [["La", "6c", 0, 0, 0.2643], ["Ir", "3a", 0, 0, 0], ["Cl", "3b", 0, 0, 0.5]], "relaxed_in": "r²SCAN+rVV10", "before_relaxation": {"source": "a calculated one from the Alexandria database", "space_group": "R-3m", "cell": {"a": 4.19, "c": 22.908}, "sites": [["La", "6c", 0, 0, 0.2655], ["Ir", "3a", 0, 0, 0], ["Cl", "3b", 0, 0, 0.5]]}}, "notes_on_the_results": {"notes": ["Through its 3 Cl, La shares edges with 3 La, and corners with 9 La (La–Cl–La 79 to 180°). That count leaves out Ir.", "The relaxed crystal is itself among the listed phases, one from Alexandria.", "No lower state came from starting with parallel spins."], "on_the_method": {"known_error": "On compounds with a large volume per atom in our tests, it missed measured formation enthalpies by 0.06 eV per atom and volumes by 1.7% on average. Its competing phases and elements may have used any of our builds. Put on one zero, their energies agreed within 0.13 meV per atom in nine of ten, but about one magnetic run in fifty ended in another state."}}, "run_times": {"relaxation_and_ground_state": ["The learned potential PET-MAD, first guess at the structure, which DFT may not use (4 atoms): 14 s on 4 vCPUs (AMD EPYC).", "Our DFT code, r²SCAN+rVV10 single point, 4 runs (4 atoms): from 7 s (100 k-points, spin-polarised) to 13 s (338 k-points, spin-polarised, light settings) on 4 vCPUs (Intel Xeon), summing to 37 s.", "Our DFT code, r²SCAN+rVV10 relaxation (4 atoms, 392 k-points, 5 steps): 14 s on 4 vCPUs (Intel Xeon).", "Our DFT code, r²SCAN+rVV10 relaxation (4 atoms, 2,048 k-points, 5 steps): 19 s on 16 vCPUs (Intel Xeon).", "Our DFT code, r²SCAN+rVV10 single point with band energies (4 atoms, 400 k-points, bands at 213 k-points): 8 s on 4 vCPUs (Intel Xeon).", "Our DFT code, r²SCAN+rVV10 single point with density of states (4 atoms, 1,372 k-points): 21 s on 4 vCPUs (Intel Xeon).", "Our DFT code, r²SCAN+rVV10+SOC single point with density of states (4 atoms, 1,372 k-points): 22 s on 16 vCPUs (Intel Xeon).", "Together these used 17 vCPU-minutes."]}}